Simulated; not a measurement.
{"film": "amorphous In–Ga oxide (In:Ga = 2:1)", "defect": "an added H₂ molecule", "series": "H₂ molecules in amorphous In–Ga oxide (In:Ga = 2:1), from site to site", "method": "Plane-wave PAW DFT in our DFT code, at the one k-point (¼, ¼, ¼) and at the film's own fixed lattice. r²SCAN found the structures, with the middle of a smooth cutoff at 330 eV in the searches and then at 540 eV. HSE06, DD-PBE0 and HISS are single points at those structures, at 510 eV. DD-PBE0 has 1/ε∞ = 0.259 of exact exchange, by the film's calculated ε∞, and HISS is a double range-separated hybrid. An even number of electrons was relaxed without spin, and then tested for a lower magnetic state in r²SCAN, but in the hybrids only at saddles with a narrow gap. \"HSE06, relaxed\" is no single point, but has each structure converged again in HSE06. At each charge DFT relaxed starting structures about the site, and for a full shell that stayed there a learned potential proposed more. The lowest form at the site was taken, which needn't be the lowest in the cell. Where hops were searched, it then settled, step by step, into any lower minimum that it reaches with its electrons kept, either over less than 0.2 eV or, if that minimum is no hop away, by a way no higher than its lowest hop. Values are for the settled form unless they say otherwise. Only intact H₂ was searched, and a split pair may lie lower. Its turning is treated as a harmonic vibration, which is crude in a wide void. A formation energy has the Fermi level at the conduction edge, counts O from ½O₂ and H from ½H₂ at rest, and has Kumagai and Oba's correction for a charge's images. A level (q/q′) is the Fermi level at which those charges tie. Levels are counted from the same method's conduction edge in the perfect cell, with its atoms at rest, so a negative one is in the gap and a positive one in the band. That edge is at Γ, from a 2×2×2 mesh. Electrons that spread over more than a quarter of the atoms are the band's, and give no value. Atoms' shares and charges, lengths and harmonic wavenumbers are r²SCAN's. A free energy adds the ideal gas and three modes for each atom that comes or goes, and no other change in the film's vibrations or edges. To see whether the glass itself had relaxed, each full shell's form was undone, with any missing O put back in the best of up to 25 holes. A form one hop away wasn't, and may include such a gain. It's the end of one of the lowest few hops, and others may end lower. In, Ga and Zn count as bonded to O within 2.65, 2.35 and 2.5 Å, and to H within 2.45, 2.2 and 2.25. A bond to O is broken or made if it passes that by 0.15 Å on both sides. Coordinates are in Å from the O, the vacant site, the H or the middle of two H.", "film's_making": "The film is modelled by 8 cubic, periodic and stoichiometric cells of 180 atoms, with no surface and no hydrogen of their own. A learned potential cooled each from a melt, at 10 K/ps from 1,900 to 700 K, at no pressure. r²SCAN relaxed the cells to zero pressure, though a cube keeps a shear stress of about 1 GPa, and aged them: it put a vacancy (neutral, and +2) or a proton at each O, or a hydride beside each metal atom, relaxed, undid that and relaxed again, and kept any form that was over 0.04 eV lower with no O–O or metal–metal bond. A wider search can still find lower ones. A sputtered or ALD film isn't made so, and its structure may differ.", "known_errors": "At 34 sites r²SCAN's search was repeated with twice the effort and another seed. Of their 60 forms, 49 kept their energy within 0.05 eV. Seven came out lower, by up to 0.4 eV (about 30% of r²SCAN's gap), and four higher, by up to 0.75. Forms in five compositions were relaxed again in cells eight times as large, in r²SCAN at the lower cutoff and with no new search. Some bare vacancies then gave their electrons to the band, and fell by 0.4 to 1.5 eV (30% of r²SCAN's gap or more), so the small cell can hold forms that a film wouldn't. They were all three neutral ones whose filled level lay within 0.3 eV of the conduction edge, three of 13 from there to 0.7, and seven of nine at +1 within 0.6, but none of 13 deeper forms. With electrons kept at the defect, 39 levels moved by 0.05 eV (root mean square; 4% of that gap), and 81 formation energies by 0.06, but 20 others, in which more than five atoms move over 0.5 Å, by 0.18 (15%). At the same structures, 16 r²SCAN levels differed in VASP by 0.04 eV, and 40 formation energies by 0.07 (root mean squares; 3 and 5% of the gap). From each method's conduction edge, 29 levels lay on average 0.57 eV higher in r²SCAN than in the RPA with G₀W₀'s edge, and 0.40 higher in HSE06 (19 and 14% of G₀W₀'s gap). DD-PBE0's and HISS's differed from the RPA's by 2 and 5% of it (root mean squares), though their gaps are 17% wider.", "lab_check": "We found no measured energy of H₂ in such a film, so that is unchecked. In crystalline ZnO, r²SCAN's harmonic H–H stretch was 1.4% under the one that measured lines imply.", "cell": {"atoms": "In48 Ga24 O108", "side_Å": 13.11, "film's_density_g/cm³": 6.44}, "site": "cell 8, site 120, an O that was chosen beside its cell's widest void", "cell's_gap_eV": {"r²SCAN": 1.36, "HSE06": 2.33, "DD-PBE0": 3.1, "HISS": 3.3, "HSE06, relaxed": 2.37}, "charges": [{"charge": "0", "starting_structures": "33, of which 2 went to another place or bonding", "hydrogen_is": "H₂", "hydrogen": [{"nearest_O_Å": 2.14, "other_H_Å": 0.745, "Bader_charge_e": 0.07}, {"nearest_O_Å": 2.413, "other_H_Å": 0.745, "Bader_charge_e": -0.09}], "from_the_chosen_site_Å": 2.47, "film's_change": {"furthest_move": "O by 0.08 Å"}, "atoms_within_3.5_Å_xyz": "H 0.23 -0.29 0.04; H -0.23 0.29 -0.04; In -2.11 -1.30 -0.14; O 1.90 -1.62 0.06; O -0.47 -1.78 -1.72; O 1.87 0.76 -1.57; O -2.18 0.30 1.41; O 0.68 2.12 1.51; Ga -0.78 1.18 2.30; O -1.02 2.39 -0.93; In 1.06 2.54 -0.56; O -0.98 -2.40 1.14; O 0.20 -0.42 2.81; Ga 3.01 -0.26 -0.53; O -2.76 0.32 -1.32; In 0.90 -0.63 -2.96; In 1.97 -1.44 2.13; O 3.19 0.35 1.27; In -2.76 2.11 0.18", "H's_wavenumbers_cm⁻¹": [4306, 709, 636, 580, 480, 378], "formation_energy_eV": {"r²SCAN": 0.39, "HSE06": 0.51, "DD-PBE0": 0.49, "HISS": 0.44, "HSE06, relaxed": 0.51}, "to_add_for_a_free_energy_eV": {"for its H, against 0.05 bar of H₂": {"100 °C": 0.66, "250 °C": 0.88, "400 °C": 1.1}}}], "note_on_the_runs": "A run of rough relaxations has up to four, with the time of all and the steps of the longest.", "run_times": ["rough r²SCAN relaxations of a search, in our DFT code, 11 runs (180 to 182 atoms): 48 to 838 s each on 8 vCPUs (AMD EPYC).", "relaxations with a learned potential, and not DFT (182 atoms): 4 s on one shared H100.", "r²SCAN relaxation and single point, in our DFT code, 2 runs (180 to 182 atoms): 176 to 192 s each on 8 vCPUs (AMD EPYC).", "single points in HSE06, DD-PBE0, HISS, with the search for lower states, in our DFT code, 2 runs (180 to 182 atoms): 38 s each on one H200.", "HSE06 relaxation and single point, in our DFT code, 2 runs (180 to 182 atoms): 20 to 24 s each on one H200.", "r²SCAN force constants by finite differences, in our DFT code (182 atoms): 312 s on 8 vCPUs (AMD EPYC).", "the molecule H₂ in each method, in our DFT code (2 atoms): 61 s on one H200.", "single points in r²SCAN, HSE06, DD-PBE0, HISS, with the search for lower states, in our DFT code (180 atoms): 149 s on one H200.", "single points in HSE06, with the search for lower states, in our DFT code (180 atoms): 36 s on one H200."]}